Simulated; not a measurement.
{"formula": "Pt9AgGa2", "space_group": "P4/mmm", "property": "electric field gradients and quadrupole couplings", "method": {"name": "r²SCAN", "program": "our DFT code", "known_error": "In our tests on 74 crystals, 83 quadrupole couplings of various elements lay typically 10% from the measured ones, and within 25% four times in five, though small ones can be far off."}, "notes": ["The gradients are for atoms at rest. Vzz is the tensor's principal value of largest size. A coupling is the size of eQVzz/h, for the isotope's tabulated quadrupole moment Q (Stone, IAEA, INDC(NDS)-0833, 2021). A site's number counts its element's sites in the structure's order. The gradients are calculated with harder PAW data than usual, which can change the gradients at elements other than Pt by about a tenth.", "Spin–orbit coupling is left out, which can move the gradients at and beside Pt. In our tests it moved some heavy elements' by next to nothing, and Bi's in Bi₂Se₃ by over half."], "caution": "Some of these results are doubtful; see the notes after them.", "structure": {"cell": {"a": 3.933, "c": 11.777}, "sites": [["Pt", "1a", 0, 0, 0], ["Pt", "2e", 0, 0.5, 0.5], ["Pt", "2g", 0, 0, 0.3372], ["Pt", "4i", 0, 0.5, 0.1736], ["Ag", "1c", 0.5, 0.5, 0], ["Ga", "2h", 0.5, 0.5, 0.3322]], "relaxed_in": "r²SCAN", "starting_structure": "a calculated one from the Alexandria database"}, "values": {"sites": {"Ag": {"Vzz_1e21_V_per_m2": null}, "Ga": {"Vzz_1e21_V_per_m2": -0.69, "asymmetry": 0.0, "isotope": "69Ga", "quadrupole_coupling_size_MHz": 2.87, "highest_NQR_line_MHz": 1.44}}}, "ground_state": {"method": "r²SCAN", "program": "our DFT code", "energy_above_hull_meV_per_atom": 51, "magnetic_order": "none"}, "notes_on_the_results": {"notes": ["In 10²¹ V/m², Vzz comes out as +0.55 (asymmetry 0.00) at Ag. That isn't given as a value, since it changes much with the k-points.", "At Pt1, a coarser mesh of k-points changes the gradient by 17%.", "By Löwdin's projections, Pt2's d orbitals hold 8.95 electrons, and dxy + dx²−y² − (dxz + dyz)/2 − dz² is +0.06, with z along the axis of Vzz; Pt3's d orbitals hold 8.95 electrons, and dxy + dx²−y² − (dxz + dyz)/2 − dz² is +0.05, with z along the axis of Vzz; Pt4's d orbitals hold 8.99 electrons, and dxy + dx²−y² − (dxz + dyz)/2 − dz² is +0.06, with z along the axis of Vzz. These counts move charge from anions to cations, so they compare only between sites with like neighbours, and to about 0.03 electron. A positive imbalance makes Vzz more positive, but uneven p orbitals, which aren't counted, often outweigh it.", "The gradient at Pt1, Pt2, Pt3 and Pt4 is what is left of large parts that cancel. In our repeats of gradients over 0.3 × 10²¹ V/m² that passed our other checks, our DFT code's and VASP's sizes differed by over a quarter at 3 of 36 sites of Pd and 12 of 55 of Pt.", "At Ga, a coarser mesh of k-points may change the gradient by up to a quarter, or by 0.04 × 10²¹ V/m² where it is small."]}, "run_times": {"this_property": ["Our DFT code, r²SCAN single point with electric field gradients (12 atoms, 1,014 k-points, 800 eV cutoff): 40 s on 16 vCPUs (Intel Xeon).", "Our DFT code, r²SCAN single point with electric field gradients (12 atoms, 486 k-points, 800 eV cutoff): 91 s on 4 vCPUs (Intel Xeon).", "Our DFT code, r²SCAN single point (12 atoms, 486 k-points): 48 s on 4 vCPUs (Intel Xeon).", "Together these used 20 vCPU-minutes."]}}